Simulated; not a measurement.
{"formula": "C14H10O2N2Br2", "space_group": "P-1", "property": "electric field gradients and quadrupole couplings", "method": {"name": "r²SCAN+rVV10", "program": "dft", "known_error": "In our tests on 74 crystals, 83 quadrupole couplings of various elements lay typically 10% from the measured ones, and within 25% four times in five, though small ones can be far off."}, "notes": ["The gradients are for atoms at rest. Vzz is the tensor's principal value of largest size. A coupling is the size of eQVzz/h, for the isotope's tabulated quadrupole moment Q (Stone, IAEA, INDC(NDS)-0833, 2021). A site's number counts its element's sites in the structure's order.", "Our tests had no ²H, and no ¹⁴N in a molecule. Where water or a CH₃, NH₃ or NH₄ group turns, a measured coupling is an average, and can be far smaller."], "caution": "Some of these results are doubtful; see the notes after them.", "values": {"sites": {"C1": {"Vzz_1e21_V_per_m2": 1.46, "asymmetry": 0.32}, "C2": {"Vzz_1e21_V_per_m2": 3.52, "asymmetry": 0.28}, "C3": {"Vzz_1e21_V_per_m2": 3.07, "asymmetry": 0.22}, "C4": {"Vzz_1e21_V_per_m2": 3.24, "asymmetry": 0.92}, "C5": {"Vzz_1e21_V_per_m2": 2.62, "asymmetry": 0.07}, "C6": {"Vzz_1e21_V_per_m2": -3.37, "asymmetry": 0.24}, "C7": {"Vzz_1e21_V_per_m2": 2.08, "asymmetry": 0.17}, "H1": {"Vzz_1e21_V_per_m2": 2.83, "asymmetry": 0.06, "isotope": "2H", "quadrupole_coupling_size_MHz": 0.196, "highest_NQR_line_MHz": 0.15}, "H2": {"Vzz_1e21_V_per_m2": 2.64, "asymmetry": 0.07, "isotope": "2H", "quadrupole_coupling_size_MHz": 0.182, "highest_NQR_line_MHz": 0.14}, "H3": {"Vzz_1e21_V_per_m2": 2.61, "asymmetry": 0.22, "isotope": "2H", "quadrupole_coupling_size_MHz": 0.18, "highest_NQR_line_MHz": 0.145}, "H4": {"Vzz_1e21_V_per_m2": 2.85, "asymmetry": 0.07, "isotope": "2H", "quadrupole_coupling_size_MHz": 0.197, "highest_NQR_line_MHz": 0.151}, "H5": {"Vzz_1e21_V_per_m2": 2.9, "asymmetry": 0.06, "isotope": "2H", "quadrupole_coupling_size_MHz": 0.201, "highest_NQR_line_MHz": 0.153}, "O": {"Vzz_1e21_V_per_m2": 13.8, "asymmetry": 0.51, "isotope": "17O", "quadrupole_coupling_size_MHz": 8.53, "highest_NQR_line_MHz": 2.45}, "N": {"Vzz_1e21_V_per_m2": -8.55, "asymmetry": 0.43, "isotope": "14N", "quadrupole_coupling_size_MHz": 4.22, "highest_NQR_line_MHz": 3.62}, "Br": {"Vzz_1e21_V_per_m2": 73.5, "asymmetry": 0.06, "Vzz_axis": "towards a neighbouring C", "isotope": "79Br", "quadrupole_coupling_size_MHz": 549, "highest_NQR_line_MHz": 275}}}, "structure": {"cell": {"a": 6.348, "b": 7.099, "c": 7.728, "alpha": 81.25, "beta": 80.41, "gamma": 72.26}, "sites": [["C", "2i", 0.0191, 0.1827, 0.1285], ["C", "2i", 0.0925, 0.0893, 0.2947], ["C", "2i", 0.108, 0.6466, 0.2029], ["C", "2i", 0.1153, 0.2955, 0.8239], ["C", "2i", 0.1796, 0.2124, 0.9867], ["C", "2i", 0.208, 0.7621, 0.8986], ["C", "2i", 0.2677, 0.6756, 0.0646], ["H", "2i", 0.157, 0.5812, 0.3314], ["H", "2i", 0.2699, 0.0497, 0.3075], ["H", "2i", 0.2916, 0.8607, 0.6641], ["H", "2i", 0.353, 0.1666, 0.0087], ["H", "2i", 0.4409, 0.6321, 0.0856], ["O", "2i", 0.3674, 0.7928, 0.7699], ["N", "2i", 0.0479, 0.9515, 0.5736], ["Br", "2i", 0.3329, 0.3279, 0.6288]], "relaxed_in": "r²SCAN+rVV10", "starting_structure": "a measured one from the Crystallography Open Database"}, "ground_state": {"method": "r²SCAN+rVV10", "program": "dft", "energy_above_hull_meV_per_atom": 337, "magnetic_order": "none"}, "notes_on_the_results": {"notes": ["By Löwdin's projections, Br's p orbital along the axis of Vzz holds 1.21 electrons, and the two across it 1.94 each on average. These counts move charge from anions to cations, so they compare only between sites with like neighbours, and to about 0.03 electron. In our tests such counts followed large changes of a gradient, but not always those of about 10%.", "Where the asymmetry is near 1, Vzz's sign and axis say little.", "The remaining notes are on the crystal's structure and ground state.", "Its volume ends 7% smaller than in the measured structure from which it began. The calculation leaves out thermal and zero-point expansion.", "In our tests on crystals of molecules, so narrow a gap in r²SCAN+rVV10 was typically 25 to 40% narrower than HSE06's, which may itself be too narrow."]}, "run_times": {"this_property": ["r²SCAN+rVV10 single point with electric field gradients (30 atoms, 140 k-points): 16 s on 16 vCPUs (AMD EPYC).", "r²SCAN+rVV10 single point (30 atoms, 140 k-points): 25 s on 16 vCPUs (Intel Xeon).", "Together these used 11 vCPU-minutes."]}}